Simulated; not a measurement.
{"formula": "Mg2HgCdS4", "space_group": "I-42m", "property": "point defect", "of": {"defect": "Al on Mg's site"}, "method": {"name": "HSE06 supercell at one k-point, with the atoms held where r²SCAN left them after a search in PBEsol, and corrected for its size", "program": "VASP 6.6.1, with our DFT code for the band gap and the permittivities, and pydefect 0.10.1 for the correction"}, "notes": ["Charges from +1 to −1 were calculated, in a supercell of 48 atoms whose images lie 10.8 Å apart. There, at one mean-value k-point, away from Γ, VASP relaxed ten defect structures with PBEsol, and then, with r²SCAN, the best at each charge that the defect held. A relaxation stops, often at its first step in the second functional, once it is predicted to gain under 4 meV more in the first or 8 meV in the second, and that gain is counted. One that runs out of steps may have up to 50 meV left. The size correction (after Kumagai and Oba) uses a static permittivity of 8.8 to 9.6 by axis.", "Only the nearest neighbours are listed, so longer bonds may be left out.", "The remaining notes are on the crystal's structure and ground state.", "The gap in r²SCAN is typically 20 to 30% too narrow, by our tests."], "caution": "Some of these results are doubtful; see the notes after them.", "values": {"host_band_gap_eV": 2.58, "stable_charges": [1, 0], "transition_levels": [{"charges": "+1/0", "above_valence_band_eV": 2.55, "below_conduction_band_eV": 0.04, "kind": "shallow donor"}]}, "structure": {"cell": {"a": 5.799, "c": 11.475}, "sites": [["Mg", "4d", 0, 0.5, 0.25], ["Hg", "2a", 0, 0, 0], ["Cd", "2b", 0, 0, 0.5], ["S", "8i", 0.2479, 0.2479, 0.3673]], "relaxed_in": "r²SCAN", "starting_structure": "a calculated one from the Alexandria database"}, "ground_state": {"method": "r²SCAN", "program": "our DFT code", "energy_above_hull_meV_per_atom": 27, "magnetic_order": "none"}, "notes_on_the_results": {"notes": ["VASP then ran HSE06 on two of the defect's structures and on the perfect cell, with the atoms held. Those are the states that were stable in r²SCAN or might become so, and the hybrid hasn't tested any other charge. The valence-band top is the perfect cell's highest level, moved by r²SCAN's step from its k-point to the true top, and the gap of 2.6 eV is HSE06's by our DFT code. These values leave out spin–orbit coupling, which hardly changes the ground state's gap.", "As the Fermi level rises through the gap, the defect's charge goes from +1 to 0. (+1/0) is shallow: no deeper state of its electron was found, and a hydrogen-like model with a calculated band mass of 0.22 free-electron masses binds it by roughly 0.035 eV. No negative state was found to be stable in the gap.", "Counting from the valence-band top, the study from r²SCAN's energies, in the same gap, has (+1/0) shallow, about 0.035 eV from the conduction-band bottom by a hydrogen-like model.", "At a charge of +1, it has 4 S at 2.29 Å, where Mg had 4 S at 2.45 Å.", "In HSE06 some of the charge is in a band at a charge of 0, so that state is left out.", "At a charge of −1 the extra electrons spread widely from each of the search's usual starting structures that settled in PBEsol, whose conduction band lies too low. So three distorted starting structures were relaxed again at a k-point where that band lies 0.61 eV higher. The lowest structure that kept those electrons localised was relaxed in r²SCAN at the usual k-point, and kept them there too.", "These further numbers aren't settled. A state at a charge of 0 isn't counted, since some of the charge is in a band. If it is counted, then by HSE06's own states, at +1 and 0, (+1/0) lies 0.47 eV inside the conduction band. The energy of so spread an electron depends on the cell. At its one k-point, the perfect crystal's lowest empty level lies 0.84 eV above the conduction-band bottom, and the electron gains up to 0.11 eV by exchange with itself.", "A shallow level's depth isn't the hybrid's own, since the model takes its mass and permittivity from the study in r²SCAN. HSE06 often makes so wide a gap too narrow, by a few tenths of an eV or, in the widest, by over 2 eV, so levels may lie further from one edge or both than is given, and one just inside the true gap may be missed."], "on_the_method": {"known_error": "Twenty donors' levels were 0.13 eV from measured ones on average, but the eight deeper than 0.1 eV were 0.3 off and the worst 1.2."}}, "run_times": {"this_property": ["Our DFT code, r²SCAN single point (8 atoms, 75 k-points): 7 s on 4 vCPUs (AMD EPYC).", "Our DFT code, HSE06 single point with band energies (8 atoms, 75 k-points, bands at 1 k-point): 42 s on 16 vCPUs (AMD EPYC).", "Our DFT code, r²SCAN single point with band energies (8 atoms, 5×5×5 k-mesh, bands at 4 k-points): 7 s on 4 vCPUs (AMD EPYC).", "Our DFT code, r²SCAN DFPT Γ-point phonons, permittivity and Born charges with their ground state (8 atoms, 75 k-points, further k-points of its own for the field's response): 22 s on 16 vCPUs (AMD EPYC).", "pydefect, finite-size charge corrections, 15 runs: 3 to 4 s each on 4 vCPUs (AMD EPYC), summing to 55 s.", "Its runs, timed or not, include those on the perfect crystal, and the semilocal search for the defect's structures."]}}